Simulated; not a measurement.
{"formula": "BaO2", "space_group": "I4/mmm", "property": "point defect", "of": {"defect": "C on O's site"}, "method": {"name": "HSE06 supercell at one k-point, with the atoms held where r²SCAN left them after a search in PBEsol, and corrected for its size", "program": "VASP 6.6.1, with our DFT code for the band gap and the permittivities, and pydefect 0.10.1 for the correction", "known_error": "Only two deep acceptors' levels were checked, which were 0.06 and 0.13 eV deeper than measured."}, "notes": ["Charges from +4 to −2 were calculated, in a supercell of 48 atoms whose images lie 10.3 Å apart. There, at one mean-value k-point, away from Γ, VASP relaxed 21 defect structures with PBEsol, and then, with r²SCAN, the best at each charge that the defect held. A relaxation stops, often at its first step in the second functional, once it is predicted to gain under 4 meV more in the first or 8 meV in the second, and that gain is counted. One that runs out of steps may have up to 50 meV left. The size correction (after Kumagai and Oba) uses a static permittivity of 13.0 to 14.5 by axis.", "Each charge's spin was chosen in PBEsol, at a k-point that splits degenerate levels, so a higher one may be the true one. Only the nearest neighbours are listed, so longer bonds may be left out.", "The remaining notes are on the crystal's structure and ground state.", "The gap in r²SCAN is typically 20 to 30% too narrow, by our tests."], "caution": "Some of these results are doubtful; see the notes after them.", "structure": {"cell": {"a": 3.81, "c": 6.858}, "sites": [["Ba", "2a", 0, 0, 0], ["O", "4e", 0, 0, 0.3921]], "relaxed_in": "r²SCAN", "starting_structure": "a measured one from the Crystallography Open Database"}, "values": {"host_band_gap_eV": 3.82, "stable_charges": [1, 0], "further_charges_may_be_stable": true, "transition_levels": [{"charges": "+1/0", "above_valence_band_eV": 1.05, "below_conduction_band_eV": 2.76}]}, "ground_state": {"method": "r²SCAN", "program": "our DFT code", "energy_above_hull_meV_per_atom": 0, "magnetic_order": "none"}, "notes_on_the_results": {"notes": ["VASP then ran HSE06 on five of the defect's structures and on the perfect cell, with the atoms held. Those are the states that were stable in r²SCAN or might become so, and the hybrid hasn't tested any other charge. The valence-band top is the perfect cell's highest level, moved by r²SCAN's step from its k-point to the true top, and the gap of 3.8 eV is HSE06's by our DFT code.", "A carrier is widely spread in the hybrid. In so small a cell its exchange with itself and the size correction then make its level too deep, so that isn't settled.", "A charge of +2 isn't counted, since its last carriers are probably the band's own, which only so small a cell holds near the defect.", "As the Fermi level rises through the gap, the defect's charge seems to go from +2 to +1, then 0. (+2/+1) isn't settled, and came out 0.32 eV above the valence-band top and 3.50 eV below the conduction-band bottom. (+1/0) lies 1.05 eV above the valence-band top and 2.76 eV below the conduction-band bottom. No negative state was found to be stable in the gap (though the crossing (0/−1) lies only 0.02 eV inside the conduction band).", "Counting from the valence-band top, the study from r²SCAN's energies, in the same gap, has (+1/0) at 1.13 eV; (0/−1) at 3.69 eV.", "At a charge of 0, it has 2 O at 1.29 to 1.33 Å, where O had 1 O at 1.48 Å, and one O atom has moved 2.4 Å towards the defect's site. At a charge of +1, with one unpaired electron and 86% of the atoms' spin on one C and two O, it has 2 O at 1.25 Å, where O had 1 O at 1.48 Å, and one O atom has moved 2.3 Å towards the defect's site. At a charge of +2, with two unpaired electrons and 68% of the atoms' spin on one C and four O, it has 2 O at 1.25 Å, where O had 1 O at 1.48 Å, and one O atom has moved 2.3 Å towards the defect's site.", "At a charge of +2, HSE06 leaves a force of 1.4 eV/Å, net of any in the perfect cell, on an atom, so that state might gain up to some tenths of an eV by relaxing. At a charge of +2 a carrier has a wide orbital, which in so small a cell gains up to 0.16 eV too much by exchange with itself, so it may be bound that much less.", "HSE06 often makes so wide a gap too narrow, by a few tenths of an eV or, in the widest, by over 2 eV, so levels may lie further from one edge or both than is given, and one just inside the true gap may be missed.", "The remaining notes are on the crystal's structure and ground state.", "Learned potentials relaxed some other structures of this formula and put them higher, and DFT didn't calculate them, so one may still be lower."]}, "run_times": {"this_property": ["Our DFT code, r²SCAN single point (3 atoms, 200 k-points): 3 s on 4 vCPUs (Intel Xeon).", "Our DFT code, HSE06 single point with band energies (3 atoms, 6×6×6 k-mesh, bands at 1 k-point): 5 s on 16 vCPUs (AMD EPYC).", "Our DFT code, r²SCAN single point with band energies (3 atoms, 432 k-points, bands at 4 k-points): 2 s on 4 vCPUs (AMD EPYC).", "Our DFT code, r²SCAN DFPT Γ-point phonons, permittivity and Born charges with their ground state (3 atoms, 7×7×7 k-mesh, 7×7×7 k-mesh for the density and further k-points of its own for the field's response): 7 s on 4 vCPUs (AMD EPYC).", "pydefect, finite-size charge corrections, 27 runs: 2 to 4 s each on 4 vCPUs, summing to 60 s.", "Its runs, timed or not, include those on the perfect crystal, and the semilocal search for the defect's structures."]}}